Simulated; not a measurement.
{"fragment": "HCl", "formula": "HCl", "covered_by": "Cl*, 7 in the cell, or 6.9 a nm²", "face": "RhAl(110)", "about": "Part of a network of reactions for the thermal atomic layer deposition of RhAl on itself. The slab was cut from the crystal at rev-vdW-DF2's lattice (a = 2.990 Å), and is 6.4 Å thick, with its lowest 50% of atoms held and Al and Rh outermost. In rev-vdW-DF2 it had the lowest surface energy of 8 endings of 5 low-index faces that aren't polar, each in its smallest cell, at chemical potentials midway between those of the film's equilibria with its two neighbouring solids. In rev-vdW-DF2's tests of this slab with Cl, CO and an adatom, a finer k-mesh than the energies' moved an energy of adsorption by up to 0.04 eV (2.3%), a wider cell (where the site was the same) by 0.009 eV (0.5%), and more held layers by 0.06 eV (3.7%), where the percentages are of those energies' mean size.", "method": "Plane-wave PAW DFT in our DFT code. rev-vdW-DF2 made the structures and vibrations, from starts that learned potentials proposed, and r²SCAN+rVV10, optB88-vdW and RPBE are single points on those structures. optB88-vdW is close kin to rev-vdW-DF2, so their agreement shows little. RPBE has no dispersion, so it binds large fragments too weakly, to the slab and to each other. A star marks what is adsorbed. Energies are electronic, with no zero-point energy unless they say so. PET-MAD ran with D3 dispersion. The slab is Al32Rh32, with its lowest 32 atoms held, in a cell of 1.01 nm² by 22.5 Å, with a dipole correction. Its k-mesh is 2×2 shifted for structures and 3×3 for energies, which are extrapolated from a Gaussian smearing of 0.2 eV. Each energy had a search for lower electronic states. rev-vdW-DF2's also tested for a magnet, and the other methods have spin only where it found one. In a bond or a structure the slab's atoms are marked (s) and the layer's (l), and z is from the slab's highest atom under the layer alone. Atoms count as bonded within 1.22 times the sum of their covalent radii plus 0.1 Å, and hollows of different stacking aren't told apart. Wavenumbers are with the slab held still, so by the reduced mass the stretch of a bond to one of its atoms is too low, by up to about half where that atom is much the lighter. The layer is held still too, so the stretch of a heavy atom's bond to one of its light atoms can be several times too low. The layer's copies are spectators, and whatever the equation names is added to them. Every structure has that same count, which stay whole on the slab but are arranged anew, and its energy is taken against the layer alone, as its own search arranged it, which needn't be the lowest way. What is added can squeeze the spectators into the rest of a small cell, which can cost more than on a wide face at this coverage. Only a metal atom that is added, bare or in a complex, may bond to spectators, and not if one of its ligands is their like. Any other bond to one counts as another species, and so as another step. Whether such a layer would form, or last at a process's temperature, isn't tested here.", "the_layer_alone_in_rev-vdW-DF2": {"copies_by_their_bonds": {"Cl to 1 Al and 1 Rh": 4, "Cl to 2 Al and 1 Rh": 2, "Cl to 1 Al and 2 Rh": 1}}, "known_errors": ["Against 9 binding energies of H, O and small molecules on Ru, Rh and Ir, derived from measurements, the mean absolute error was 0.33 eV (29% of the mean size) in rev-vdW-DF2, 0.49 (43%) in r²SCAN+rVV10, 0.33 (29%) in optB88-vdW and 0.29 (25%) in RPBE. In rev-vdW-DF2, all of them were too strong. RPBE's error is mostly that of NH₃ and two alkanes, which it binds too weakly or not at all. In rev-vdW-DF2, 7 differences between them of over 0.2 eV (0.61 on average) were 25% off, and 100% had the right sign. So rev-vdW-DF2 missed our pass mark (0.2 eV and 25%, with differences under 50% off and 85% right in sign). Trends between faces are barely tested. No measured case had a halogen, a precursor or a large ligand, or was on Mo or a compound.", "That check is of clean faces. Among spectators only two values were checked, water's binding among O on Ru and CO's barrier to burning among O on Rh (with 0.44 of a layer, against the measured 0.5), and the mean absolute error was 0.18 eV (20% of the mean size) in rev-vdW-DF2, 0.33 (37%) in r²SCAN+rVV10, 0.18 (21%) in optB88-vdW and 0.27 (30%) in RPBE. These are too few for a pass.", "A lower arrangement may exist. A fragment that is no step's reactant has seldom had such a start.", "Of 161 random states and tops on covered faces, a search twice as long from another seed found one lower by over 0.1 eV for 29 (18%), by 1.12 eV at most, and only a higher one for 25. It found one for 1 of the 2 that had none.", "In 14 random cases with no spin in the narrower cells, VASP's r²SCAN+rVV10 gave the saddles' heights over their two ends within 0.008 eV of this program's on average (1.0% of their mean size), and 0.04 eV at worst."], "search": "The learned potential PET-MAD relaxed 72 starts, and then 32 changes to the lowest. Some were set aside, as it bonded to a spectator (3 starts); it broke up (2 starts). Another learned potential relaxed the lowest again. DFT relaxed 5 of the proposed structures.", "reaction": "HCl(g) → HCl*", "its_energy_eV": {"covered": {"rev-vdW-DF2": -0.34, "r²SCAN+rVV10": -0.44, "optB88-vdW": -0.41, "RPBE": 0.17, "range": "0.61 eV, 179% of their mean size (0.10 eV without RPBE)", "signs": "differ, but only by RPBE's"}}, "in_rev-vdW-DF2": {"bonded": "Cl to 1 Al", "bonds_to_the_slab_Å": {"Cl1–Al(s)": [2.49]}, "own_bonds_Å": {"Cl1–H2": 1.43}, "bader_charge_e": -0.13, "bader_charges_e": {"Cl1": -0.51, "H2": 0.38}, "work_function_eV": {"the_layer_alone": 5.66, "with_it": 5.64}, "wavenumbers_cm-1": "80 119 194 629 830 1354", "to_the_nearest_spectators_Å": ["H2–Cl(l) 1.74", "Cl1–Cl(l) 3.34", "Cl1–Cl(l) 3.61"], "structure_Å": "Cl1 0.00 0.00 2.51; H2 1.01 1.02 2.56; Al(s) 0.18 -0.12 0.03; Cl(l) 2.25 2.23 2.40; Cl(l) -0.47 -3.23 1.76; Cl(l) 3.22 -1.49 1.84"}, "notes": ["So that value says nothing of the layer's effect, and isn't given."], "doubts": ["Some of these results are doubtful; see the notes after them."], "notes_on_the_results": {"doubts": ["In rev-vdW-DF2 1 of 5 starts of HCl* didn't stay as they were. The lowest of those bonded to a spectator, or changed or pushed off one, 0.06 eV below the given state, which may be short-lived."]}, "run_times": ["a search for a fragment's layers with the learned potential PET-MAD (80 atoms): 2,173 s on 16 vCPUs (AMD EPYC).", "anneals by molecular dynamics, and relaxations with a learned potential, and not DFT (71 atoms): 98 s on one shared H100.", "relaxations with a learned potential, and not DFT, 2 runs (71 to 73 atoms): 1 to 2 s each on one shared H100.", "rev-vdW-DF2 relaxation of a slab in our DFT code, 10 runs (71 to 73 atoms): 30 to 169 s each on 16 vCPUs (AMD EPYC, Intel Xeon).", "rev-vdW-DF2 single point on a slab in our DFT code, with a search for lower electronic states, 3 runs (71 to 73 atoms): 10 to 176 s each on 16 vCPUs (AMD EPYC).", "a search for a fragment's poses with the learned potential PET-MAD (66 atoms): 114 s on 16 vCPUs (AMD EPYC).", "a search for a fragment's poses among spectators with the learned potential PET-MAD (73 atoms): 188 s on 16 vCPUs (AMD EPYC).", "r²SCAN+rVV10 single point on a slab in our DFT code, with a search for lower electronic states, 2 runs (71 to 73 atoms): 119 to 166 s each on 16 vCPUs (AMD EPYC, Intel Xeon).", "optB88-vdW single point on a slab in our DFT code, with a search for lower electronic states, 2 runs (71 to 73 atoms): 37 to 42 s each on 16 vCPUs (AMD EPYC).", "RPBE single point on a slab in our DFT code, with a search for lower electronic states, 2 runs (71 to 73 atoms): 30 to 34 s each on 16 vCPUs (AMD EPYC, Intel Xeon).", "rev-vdW-DF2 force constants of an adsorbate by finite differences in our DFT code (73 atoms): 159 s on 16 vCPUs (Intel Xeon)."]}